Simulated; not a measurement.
{"formula": "BaTi4(PO4)6", "space_group": "R-3", "property": "surface energy and band edges", "of": {"face": "(0 0 0 1)", "termination": "Ti, with 3 O at 1.05 Å beneath it as cut"}, "method": {"name": "r²SCAN on a slab, with HSE06 for the band edges that are marked so", "program": "dft", "known_error": "In our tests on ten faces, ionisation energies were on average 0.4 eV off in HSE06 and 0.8 in r²SCAN, and up to 1.1 and 1.7 too low (MgO), and seven faces' affinities 0.3 and 0.4 eV off on average, and up to 0.9 and 1.2; the surface energy is untested."}, "notes": ["The band edges are the crystal's own, and leave out the face's states in the gap.", "The cut isn't flat, but goes round some atoms.", "The cut breaks 10.1 Ti–O (2.01 Å) bonds per nm², for the two new faces together.", "The slab is bare and stoichiometric. A learned potential (PET-OMat) chose its cut and starting positions, from which r²SCAN relaxed it, with its middle held. A reconstruction may have been missed.", "The remaining notes are on the crystal's structure and ground state.", "In a wide-gap oxide of Ti, V, Nb, Ta, Mo or W, the gap in r²SCAN is typically 0 to 15% below the measured edge of absorption, by our tests."], "values": {"surface_energy_J_per_m2": 1.4, "ionisation_energy_eV": 5.07, "electron_affinity_eV": 1.72, "ionisation_energy_hse06_eV": 5.79, "electron_affinity_hse06_eV": 1.13, "gap_at_face_eV": 1.54, "empty_surface_states_below_conduction_bottom_eV": 1.81, "tensile_surface_stress_averaged_over_directions_N_per_m": -1.3, "outer_atoms_move_out_from_slab_middle_A": {"Ti": -0.49}}, "structure": {"cell": {"a": 8.296, "c": 23.272}, "sites": [["Ba", "3a", 0, 0, 0], ["Ti", "6c", 0, 0, 0.151], ["Ti", "6c", 0, 0, 0.3521], ["P", "18f", 0.0002, 0.283, 0.7488], ["O", "18f", 0.0091, 0.1893, 0.0954], ["O", "18f", 0.0324, 0.8304, 0.1961], ["O", "18f", 0.0668, 0.2156, 0.3971], ["O", "18f", 0.0797, 0.2203, 0.6997]], "relaxed_in": "r²SCAN", "starting_structure": "a calculated one from the Materials Cloud three-dimensional crystals database, as copied in the data set Massive Atomic Diversity", "slab": {"atoms": 105, "thickness_A": 23.3, "surface_cell": {"a": 8.3, "b": 8.3, "gamma": 120.0}}}, "ground_state": {"method": "r²SCAN", "program": "dft", "energy_above_hull_meV_per_atom": 0, "magnetic_order": "none"}, "run_times": {"this_property": ["The learned potential PET-OMat, first guess at the structure, which DFT may not use (35 atoms): 9 s on 4 vCPUs (Intel Xeon).", "The learned potential PET-OMat, screening and relaxations of candidate slabs, 5 runs: from 3.3 min (at most 128 atoms, 1 face) to 23 min (at most 200 atoms, 6 faces) on 16 vCPUs, summing to 57 min.", "r²SCAN relaxation in a fixed cell, 6 runs (4 k-points, cell with vacuum): from 26 s (70 atoms, 8 steps) to 2.0 min (175 atoms, 8 steps) on 16 vCPUs (AMD EPYC), summing to 6.1 min.", "r²SCAN single point, 12 runs: from 10 s (70 atoms, 4 k-points, cell with vacuum) to 6.5 min (105 atoms, 42 k-points, cell with vacuum) on 16 vCPUs (AMD EPYC), summing to 14 min.", "r²SCAN single point, 4 runs (35 atoms, 36 k-points): 29 to 40 s each on 4 vCPUs (AMD EPYC), summing to 2.3 min.", "r²SCAN single point with band energies, 3 runs (cell with vacuum): from 36 s (105 atoms, 9 k-points, bands at 8 k-points) to 3.5 min (175 atoms, 6 k-points, bands at 17 k-points) on 16 vCPUs (AMD EPYC), summing to 5.2 min.", "r²SCAN single point with band energies (35 atoms, 16 k-points, bands at 1 k-point): 10 s on 4 vCPUs (AMD EPYC).", "HSE06 single point with band energies (35 atoms, 16 k-points, bands at 3 k-points): 38 s on 16 vCPUs (AMD EPYC).", "HSE06 single point, 3 runs (cell with vacuum): from 43 s (70 atoms, 4 k-points) to 1.8 min (105 atoms, 2 k-points) on 16 vCPUs (AMD EPYC), summing to 3.9 min.", "Together these used 23 vCPU-hours.", "These runs were for 4 cuts of its faces together."]}}